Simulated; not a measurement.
{"formula": "TiIr5", "space_group": "Cmmm", "property": "orbital make-up of the electronic states", "method": {"name": "r²SCAN, with Löwdin's projections of the states", "program": "our DFT code", "known_error": "In our tests on 61 crystals, our DFT code and VASP agreed within 0.05 eV on a centre and 1 point on a share nine times in ten, but another choice of orbitals often changes a share by 10 to 60% of itself, and typically moves a centre by 0.1 eV, or by 0.3 for an early metal's d and 0.7 for a metal's p."}, "notes": ["Our DFT code projects the states on free atoms' orbitals, made orthogonal by Löwdin's method, and our own script averages over energy, so counts and shares are approximate.", "A shell's centre is the mean energy of the middle 80% of its filled states, over all its element's atoms, and its marks are the means around their 10% and 90% points. Its count includes its share of the bonds, so a formally empty shell has one too.", "Energies are from the Fermi level, and states are counted down to −12 eV, or −17 for Ti 3d. A shell may have gaps between its marks, so its centre is a mean and needn't be a level. Weight in a distant band can pull a mark far out, and the centre too.", "Densities of states are of both spins, and are converged to about 5%, except beside narrow peaks and in dips. Those at the Fermi level are averaged over about 0.1 eV, so beside a steep edge they take in its tail.", "The rest of the states lies in shells that aren't named, such as most elements' outer s, or in no orbital, as between the atoms. Most metals' empty p shells aren't projected on, so their neighbours' counts and shares take in part of that weight.", "These states are calculated without spin–orbit coupling, which would split Ir 5d."], "values": {"filled_shells": {"Ti 3d": {"electrons_per_atom": 2.8, "centre_eV": -2.7, "lower_mark_eV": -6.0, "upper_mark_eV": -0.5}, "Ir 5d": {"electrons_per_atom": 7.9, "centre_eV": -3.54, "lower_mark_eV": -6.3, "upper_mark_eV": -0.8}}, "states_at_the_fermi_level_per_eV_per_atom": 0.79, "mean_states_per_eV_per_atom_in_ranges_from_the_fermi_level": {"−1.5 to 0 eV": 1.03, "−0.3 to 0 eV": 0.92, "0 to 0.3 eV": 0.65, "0 to 1.5 eV": 0.66}, "shares_at_the_fermi_level_percent": {"Ir 5d": 83, "Ti 3d": 10, "the rest": 7}, "states_at_the_fermi_level_per_eV_per_atom_of_its_element": {"Ti 3d": 0.47, "Ir 5d": 0.78}}, "structure": {"cell": {"a": 3.841, "b": 11.603, "c": 3.844}, "sites": [["Ti", "2a", 0, 0, 0], ["Ir", "2c", 0.5, 0, 0.5], ["Ir", "4i", 0, 0.3358, 0], ["Ir", "4j", 0, 0.1677, 0.5]], "relaxed_in": "r²SCAN", "starting_structure": "a calculated one from the Alexandria database"}, "ground_state": {"method": "r²SCAN", "program": "our DFT code", "energy_above_hull_meV_per_atom": 40, "magnetic_order": "none"}, "notes_on_the_results": {"notes": ["Within 1.5 eV of the Fermi level the density of states, per eV and atom and averaged over about 0.1 eV, is highest (1.32) at −1.40 eV. Within 1.5 eV of the Fermi level it is lowest (0.51) at +0.45 eV."]}, "run_times": {"this_property": ["Our DFT code, r²SCAN single point with density of states (6 atoms, 900 k-points, 5,508-point k-mesh for the density of states): 20 s on 16 vCPUs (AMD EPYC)."]}}